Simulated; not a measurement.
{"formula": "BaMg2PtGa", "space_group": "P4/mmm", "property": "magnetic ground state among collinear orders", "method": {"name": "r²SCAN", "program": "dft", "known_error": "On metals with no moment on V to Ni or in an f shell in our tests, it told rightly whether a magnet has a net moment or is an antiferromagnet in 4 of 7, gave moments to 7 of 18 that have no magnetic order, and made weak magnets' moments several times too large. Its competing phases and elements may have used any of our builds. Put on one zero, their energies agreed within 0.13 meV per atom in nine of ten, but about one magnetic run in fifty ended in another state."}, "notes": ["The moments are spins alone, and a site's is that within a sphere whose radius is about 0.4 of its atom's shortest bond.", "The values with spin–orbit coupling rest on a further run, with no atom moved and the spins started along c. All the others leave it out.", "r²SCAN can give a metal moments that are too large, or that the real one lacks, and can choose the wrong order."], "caution": "Some of these results are doubtful; see the notes after them.", "values": {"magnetic_order": "ferromagnetic", "kind_of_order_is_decided_in_this_method": true, "net_moment_μB_per_formula_unit": 0.88, "magnetisation_T": 0.08, "site_moments_μB": {"Ba": 0.18, "Pt": 0.11}, "spin_polarisation_at_fermi_level_percent": -15, "with_spin_orbit": {"sizes_of_spin_moments_μB": {"Ba": 0.18}, "net_spin_moment_μB_per_formula_unit": 0.89}, "without_it_on_the_same_k_points": {"sizes_of_spin_moments_μB": {"Ba": 0.18}, "net_spin_moment_μB_per_formula_unit": 0.9}, "list_of_orders": [{"order": "parallel spins", "energy_meV_per_magnetic_atom": 0}, {"order": "no moments", "energy_meV_per_magnetic_atom": 41}]}, "structure": {"cell": {"a": 5.115, "c": 4.88}, "sites": [["Ba", "1a", 0, 0, 0], ["Mg", "2e", 0, 0.5, 0.5], ["Pt", "1d", 0.5, 0.5, 0.5], ["Ga", "1c", 0.5, 0.5, 0]], "relaxed_in": "r²SCAN", "starting_structure": "a calculated one from the Alexandria database"}, "ground_state": {"method": "r²SCAN", "program": "dft", "energy_above_hull_meV_per_atom": 83}, "notes_on_the_results": {"notes": ["By their coarse meshes of k-points, the list's energies can be several meV off.", "The polarisation is averaged over about 0.1 eV, and is negative since it favours the minority spin.", "This is the lowest state found from eight collinear starts. The list's distances and energies, per Pt, are from rougher runs with fewer k-points, on the structure relaxed from parallel spins. With the two compared states relaxed and with the full k-points, the best other state lies 42 meV per Pt higher. Most of the moment lies outside the spheres of the atoms that count as magnetic, so these energies aren't couplings between those atoms' spins."]}}